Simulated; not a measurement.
{"formula": "Ba2Zn3F10", "space_group": "C2/m", "property": "Bader charges", "method": {"name": "r²SCAN, with Bader's analysis of the density", "program": "our DFT code", "known_error": "In our tests on over 100 crystals, our DFT code's and VASP's mean charges of an element differed by 0.01 e in the median, and by about 0.3 e at most, in perchlorates, where our DFT code's match a calculation with all the electrons."}, "notes": ["Sites are numbered by element in the order of the structure's list, and are given only where an element's atoms differ by 0.05 e or more.", "A Bader charge is not an oxidation state: in a salt it's usually smaller, and in an alloy it also counts how the atoms share the space.", "Our own script averages the atoms' charges, and gives any maximum of the density on a bond between two like atoms of a non-metal or metalloid to those atoms.", "The remaining notes are on the crystal's structure and ground state.", "The gap of a halide in r²SCAN is typically 25 to 35% too narrow, by our tests."], "values": {"mean_charges_e": {"Ba": 1.75, "Zn": 1.51, "F": -0.8}, "charges_of_unlike_sites_e": {"F1": -0.82, "F2": -0.8, "F3": -0.79, "F4": -0.82, "F5": -0.81, "F6": -0.77, "F7": -0.8, "F8": -0.81}, "mean_basin_volumes_Å3": {"Ba": 22.9, "Zn": 8.5, "F": 13.3}}, "structure": {"cell": {"a": 18.675, "b": 5.997, "c": 7.841, "beta": 111.48}, "sites": [["Ba", "4i", 0.1151, 0, 0.7206], ["Ba", "4i", 0.2197, 0, 0.314], ["Zn", "4g", 0, 0.2426, 0], ["Zn", "4i", 0.3238, 0, 0.9789], ["Zn", "4i", 0.4258, 0, 0.5468], ["F", "4e", 0.25, 0.25, 0], ["F", "4h", 0, 0.2754, 0.5], ["F", "4i", 0.0153, 0, 0.1868], ["F", "4i", 0.2628, 0, 0.7145], ["F", "4i", 0.3653, 0, 0.253], ["F", "4i", 0.4802, 0, 0.8188], ["F", "8j", 0.1123, 0.2365, 0.0314], ["F", "8j", 0.1495, 0.2597, 0.4751]], "relaxed_in": "r²SCAN", "starting_structure": "a calculated one from the Materials Project"}, "ground_state": {"method": "r²SCAN", "program": "our DFT code", "energy_above_hull_meV_per_atom": 0, "magnetic_order": "none"}, "run_times": {"this_property": ["Our DFT code, r²SCAN single point with Bader charges (30 atoms, 120 k-points): 19 s on 16 vCPUs (AMD EPYC)."]}}